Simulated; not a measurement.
{"formula": "AuScAs2O7", "space_group": "C2", "property": "band gap", "method": {"name": "HSE06, without phonons or spin–orbit coupling, but for the values that name the coupling", "program": "dft", "known_error": "In our tests on 150 semiconductors to which it gave 1 to 4 eV, HSE06 missed the measured gap by 0.3 eV on average, and was up to about 1 eV too narrow in ionic ones."}, "notes": ["HSE06's band edges were sought on its k-mesh, at points where the ground state's bands lie at or near their edges, and where its own levels pointed to a narrower gap. So a place that symmetry doesn't fix is usually taken from those bands, and is only rough.", "The change that spin–orbit coupling makes to the gap is from HSE06 made self-consistent with it.", "In our tests on 16 gaps under 4 eV, HSE06 with the coupling was 0.2 eV narrower than measured on average, and it can be 1 eV narrower in an ionic crystal.", "Coordinates of k are in the reciprocal axes of the conventional cell."], "caution": "The crystal's structure or ground state is in some doubt; see the notes after the results.", "structure": {"cell": {"a": 7.041, "b": 8.383, "c": 5.055, "beta": 101.44}, "sites": [["Au", "2a", 0, 0, 0], ["Sc", "2a", 0, 0.5478, 0], ["As", "4c", 0.2157, 0.2144, 0.4273], ["O", "2b", 0, 0.1367, 0.5], ["O", "4c", 0.1284, 0.7264, 0.2795], ["O", "4c", 0.1634, 0.3809, 0.2514], ["O", "4c", 0.2217, 0.5634, 0.7671]], "relaxed_in": "r²SCAN", "starting_structure": "a calculated one from the Open Quantum Materials Database"}, "values": {"band_gap_eV": 3.21, "gap_type": "indirect", "valence_top_at": "near k = (0.47, 0, −0.42)", "conduction_bottom_at": "Γ", "least_direct_gap_eV": 3.71, "least_direct_gap_at": "Γ", "band_gap_with_spin_orbit_eV": 2.95, "least_direct_gap_with_spin_orbit_eV": 3.39}, "ground_state": {"method": "r²SCAN", "program": "dft", "energy_above_hull_meV_per_atom": 104, "band_gap_eV": 2.12, "band_gap_with_spin_orbit_eV": 1.86, "magnetic_order": "none"}, "notes_on_the_results": {"notes": ["The remaining notes are on the crystal's structure and ground state.", "The crystal's relaxation moved far from the starting structure."]}, "run_times": {"this_property": ["HSE06 single point with band energies, 2 runs (11 atoms): 12 s (24 k-points, bands at 2 k-points) and 29 s (75 k-points, bands at 6 k-points) on 16 vCPUs (AMD EPYC).", "HSE06+SOC single point with band energies (11 atoms, 24 k-points, bands at 2 k-points): 80 s on 16 vCPUs (AMD EPYC).", "Together these used 32 vCPU-minutes."]}}